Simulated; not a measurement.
{"property": "adsorption energy", "adsorbate": "APTES", "adsorbate_name": "(3-aminopropyl)triethoxysilane", "adsorbate_formula": "C9H23NO3Si", "surface": "Ru(0001), with a full layer of H in fcc hollows", "series": ["Adsorption of APTES on Ru(0001), changing how the surface is ended"], "definition": "The energy of the slab with one adsorbate, less those of the relaxed clean slab and the free adsorbate, so that a negative one means binding. It has no zero-point, thermal or spin–orbit term.", "method": "Plane-wave PAW DFT, with a dipole correction and Gaussian smearing of 0.2 eV, extrapolated to none. r²SCAN+rVV10 relaxed the slabs at a cutoff of 570 eV with a shifted 2×2 mesh, and their energies are single points with a shifted 3×3 mesh. rev-vdW-DF2 and vdW-DF2 each relaxed the lowest structure and its references again, with no search of its own (so a looser form may be lower in it) and with the slab scaled to its own lattice, at 510 eV (570 for vdW-DF2). The free adsorbate is in a box, at Γ with 0.01 eV of smearing, relaxed from a conformer that the learned potential OrbMol chose. The DFT code's cutoffs are the middle of a smooth edge, and its single points have its search for lower electronic states. The slab's runs have no spin.", "slab": "The slab was cut from the bulk crystal, with 4 atomic layers. The lowest 2 are held at the bulk's places. Its pattern was then repeated in a wider cell. Its cell has 100 Ru and 25 H, and one adsorbate on one side, which is 0.63 per nm².", "search": "The learned potential PET-MAD with D3 and another learned potential proposed poses from 240 starts and 48 further moves. DFT took a few steps in 11 trials, and went on to relax 5. The search was for the whole molecule, and didn't look for its reactions, whose products may lie much lower. Starts were put in contact, so a barrier may lie between the gas and a structure here.", "known_errors": "This sort of face wasn't checked against measurements. On others r²SCAN+rVV10 mostly bound small adsorbates too strongly, with mean errors of 23% for atoms, radicals and CO on bare metals, 31% for other molecules there and 41% on bare conducting compounds. Against the RPA on its own structures, on Cu, Ru, Mo and TiN, r²SCAN+rVV10 bound molecules more strongly by 0.42 eV on average (44%, in 38 cases), and atoms and radicals by 0.45 eV (12%, in 17). rev-vdW-DF2 did so by 21% and 13%. In 70 random cases, two searches that were at least as thorough as this one differed by over 0.05 eV in five (by up to 1.2 eV, or about 50%), and in a sixth only one of them found a minimum with the molecule whole. So a lower structure is missed in a few per cent or more. In 25 cases, 1.3 to 2 times the area moved the energy by 0.02 eV on average (1%), and 0.19 at most. On ten metallic faces two more held layers moved CO's and O's energies by 0.06 eV on average (2%), and by 0.13 at most.", "adsorption_energy_eV": {"r²SCAN+rVV10": -1.32, "rev-vdW-DF2": -1.15, "vdW-DF2": -0.95}, "agreement": "The 3 functionals agree on the sign. They span 0.37 eV, or 28% of r²SCAN+rVV10's value.", "lower_product_from_another_start": {"about": "So in r²SCAN+rVV10 the whole adsorbate is at best metastable. The barrier to this wasn't calculated and may be high, and other products may lie lower.", "binding": "It has become C9H24NO3Si (with H from the slab, with no bond to the surface). Within the slab 3 Ru–H bonds opened.", "energy_from_the_same_zero_eV": {"r²SCAN+rVV10": -1.42, "rev-vdW-DF2": -1.3, "vdW-DF2": -1.11}}, "log10_of_the_desorption_rate_per_s": {"about": "Only an estimate, which takes the binding energy for the barrier. Its prefactor of 1e16 per second is assumed, and could be off by two or three powers of ten. Each 0.1 eV of error in the energy is about another, and r²SCAN+rVV10 mostly binds too strongly, so the true rate is probably higher, and may lie outside the range. A reaction may come first.", "150 °C": {"r²SCAN+rVV10": 0, "range_over_the_functionals": [0, 5]}, "300 °C": {"r²SCAN+rVV10": 4, "range_over_the_functionals": [4, 8]}}, "in_r²SCAN+rVV10": {"geometry": {"about": "A bond here is a distance within 0.4 Å of the sum of two covalent radii, or 0.3 Å with H.", "binding": "Its N is bonded to 1 Ru of the surface.", "bonds_to_the_surface": {"adsorbate N (which had bonds to 1 C and 2 H) to surface Ru (which had 3 H among its neighbours)": {"ang": [2.33], "bond_index_ICOBI": [0.29]}}, "height_of_its_lowest_N_over_the_outermost_Ru_ang": 2.48, "its_most_changed_bonds_free_and_adsorbed_ang": {"C–C": [[1.534, 1.549], [1.513, 1.51], [1.513, 1.511], [1.515, 1.514]], "Si–O": [[1.641, 1.63], [1.633, 1.638], [1.631, 1.63]]}, "angles_free_and_adsorbed_deg": {"at its bonded N": [[106.4, 109.8, 110.3], [104.4, 109.7, 110.0]]}, "largest_move_in_the_slab_but_for_H_ang": {"Ru": 0.15}, "shortest_distance_to_its_periodic_images_ang": 5.85}, "parts_of_the_energy_eV": {"straining_the_slab": 0.28, "straining_the_adsorbate": 0.16, "between_its_periodic_images_without_the_slab": 0.0, "joining_the_two_in_those_shapes": -1.76}, "rVV10's_term_within_the_whole_eV": -0.82, "bader_charges_e": {"net_on_the_adsorbate's_atoms": 0.16, "at_its_closest_bonds_before_and_after": {"adsorbate N (which had bonds to 1 C and 2 H)": [-1.04, -1.05], "surface Ru (which had 3 H among its neighbours)": [0.21, 0.35]}}, "dipole_of_the_free_adsorbate_debye": 0.58, "work_function_clean_and_covered_eV": [5.08, 4.16], "d_band_centre_of_the_clean_site_from_the_fermi_level_eV": {"Ru": -1.81}, "other_relaxed_structures": [{"binding": "Its N is bonded to 1 Ru of the surface.", "closest_bonds": ["adsorbate N (which had bonds to 1 C and 2 H) to surface Ru (which had 3 H among its neighbours), 2.37 Å"], "energy_from_the_same_zero_eV": -1.28}, {"binding": "No atom of it is within bonding distance of the surface, and it has no ordinary hydrogen bond.", "energy_from_the_same_zero_eV": -1.15}], "structure": {"about": "In Å, from the slab's nearest atom, with z along the outward normal.", "cell_ang": [[13.485, 0.0, 0.0], [-6.743, 11.678, 0.0], [0.0, 0.0, 31.0]], "adsorbate": ["N -0.01 -1.69 1.50", "C -0.28 -2.88 2.33", "C -0.82 -2.52 3.71", "C -2.18 -1.79 3.65", "Si -2.12 0.03 4.01", "O -1.42 0.34 5.45", "C -2.11 0.63 6.67", "C -2.84 -0.58 7.21", "O -1.15 0.66 2.85", "C -0.51 1.95 2.97", "C 0.98 1.77 3.16", "O -3.59 0.72 4.07", "C -4.49 0.78 2.95", "C -5.65 -0.17 3.15", "H -0.67 -0.94 1.72", "H 0.90 -1.30 1.74", "H -1.02 -3.49 1.81", "H 0.63 -3.47 2.38", "H -0.92 -3.46 4.26", "H -0.07 -1.93 4.26", "H -2.86 -2.22 4.40", "H -2.67 -1.97 2.69", "H -1.35 0.97 7.38", "H -2.81 1.46 6.50", "H -2.15 -1.41 7.34", "H -3.64 -0.88 6.53", "H -3.29 -0.35 8.18", "H -0.95 2.50 3.81", "H -0.72 2.50 2.05", "H 1.41 1.22 2.32", "H 1.18 1.23 4.09", "H 1.47 2.74 3.21", "H -4.84 1.81 2.87", "H -3.95 0.55 2.02", "H -5.31 -1.21 3.16", "H -6.37 -0.06 2.33", "H -6.16 0.05 4.09"], "nearest_atoms_of_the_slab": ["H 0.00 0.00 0.00", "H -1.49 -2.60 -0.02", "H -1.38 2.13 0.03", "H 1.50 -2.65 0.02", "Ru 0.00 -1.77 -0.84", "H 0.00 -4.87 0.04", "H 1.35 2.14 0.04", "H -2.67 -0.24 0.06", "H -5.40 -0.21 0.03", "H -4.05 2.13 0.04", "H 2.66 -0.23 0.06", "H -2.71 -4.90 0.05", "H -8.10 -0.21 0.05", "H -0.01 4.46 0.05", "Ru -1.37 -4.12 -0.99", "Ru -4.05 0.57 -0.99", "H -4.06 -2.54 0.06", "Ru -0.01 2.91 -0.99", "H -6.75 2.12 0.06", "Ru -1.37 0.58 -0.99", "Ru 2.71 -1.77 -0.98", "Ru 1.35 0.58 -0.99", "H -6.75 -2.54 0.05", "Ru -6.75 0.57 -0.98", "H 2.69 -4.90 0.05", "H -2.71 4.46 0.05", "Ru -2.73 -1.76 -0.99", "Ru 1.35 -4.12 -0.99"]}}, "as_the_other_functionals_relaxed_it": {"rev-vdW-DF2": {"lattice_longer_by_percent": 0.5, "bond_from_its_N_to_Ru_ang": 2.37}, "vdW-DF2": {"lattice_longer_by_percent": 3.6, "bond_from_its_N_to_Ru_ang": 2.51}}, "orbital_levels_from_the_vacuum_eV": {"about": "An empty level within 1.2 eV of the vacuum is left out.", "r²SCAN+rVV10": {"free_adsorbate": {"highest_filled": -5.63}}}, "runs_below": "They are those on the slab with its adsorbate, and any that ran out of memory. The references' had like inputs, and are left out with their warnings. The first steps were stopped after six on purpose, which the DFT code can call a failure.", "run_times": ["relaxations with a learned potential, and not DFT (162 atoms): 50 s on one shared H100.", "search for poses with the learned potential PET-MAD-S 1.6.0 and D3 (162 atoms): 2,156 s on 16 vCPUs (AMD EPYC).", "run in the DFT code that needed more memory, 14 runs: 152 to 697 s each on 8 vCPUs (AMD EPYC, Intel Xeon).", "r²SCAN+rVV10 first steps from several poses in the DFT code, 4 runs (162 atoms): 1,186 to 7,783 s each on 16 vCPUs (AMD EPYC, Intel Xeon).", "r²SCAN+rVV10 relaxation, 5 runs (162 atoms): 174 to 398 s each on 16 vCPUs (AMD EPYC, Intel Xeon).", "r²SCAN+rVV10 single point, 5 runs (162 atoms): 283 to 1,137 s each on 32 vCPUs (AMD EPYC, Intel Xeon).", "rev-vdW-DF2 relaxation, 2 runs (162 atoms): 932 to 1,060 s each on 16 vCPUs (Intel Xeon).", "rev-vdW-DF2 single point, 2 runs (162 atoms): 74 to 146 s each on 32 vCPUs (AMD EPYC, Intel Xeon).", "vdW-DF2 relaxation, 2 runs (162 atoms): 848 to 3,137 s each on 16 vCPUs (AMD EPYC, Intel Xeon).", "vdW-DF2 single point, 2 runs (162 atoms): 105 to 216 s each on 32 vCPUs (AMD EPYC)."]}